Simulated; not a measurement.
{"formula": "Pd3Bi2Te2", "space_group": "C2/m", "property": "electric field gradients and quadrupole couplings", "method": {"name": "r²SCAN", "program": "our DFT code", "known_error": "In our tests on 74 crystals, 83 quadrupole couplings of various elements lay typically 10% from the measured ones, and within 25% four times in five, though small ones can be far off."}, "notes": ["The gradients are for atoms at rest. Vzz is the tensor's principal value of largest size. A coupling is the size of eQVzz/h, for the isotope's tabulated quadrupole moment Q (Stone, IAEA, INDC(NDS)-0833, 2021, and for Bi arXiv:2503.19488). A site's number counts its element's sites in the structure's order. The gradients are calculated with harder PAW data than usual, which can change the gradients at elements other than Bi by about a tenth.", "Spin–orbit coupling is left out, which can move the gradients at and beside Bi and Te. In our tests it moved some heavy elements' by next to nothing, and Bi's in Bi₂Se₃ by over half."], "caution": "Some of these results are doubtful; see the notes after them.", "structure": {"cell": {"a": 11.908, "b": 8.815, "c": 8.779, "beta": 132.92}, "sites": [["Pd", "4e", 0.25, 0.25, 0], ["Pd", "4g", 0, 0.2071, 0], ["Pd", "4i", 0.2175, 0, 0.6868], ["Bi", "4i", 0.0178, 0, 0.766], ["Bi", "4i", 0.4645, 0, 0.1529], ["Te", "8j", 0.2059, 0.297, 0.6671]], "relaxed_in": "r²SCAN", "starting_structure": "a calculated one, made by putting other elements into a structure from the Materials Project or the Crystallography Open Database and relaxing it with the learned potential PET-OMat"}, "values": {"sites": {"Pd1": {"Vzz_1e21_V_per_m2": -5.28, "asymmetry": 0.74, "isotope": "105Pd", "quadrupole_coupling_size_MHz": 84.3, "highest_NQR_line_MHz": 23.3}, "Pd2": {"Vzz_1e21_V_per_m2": -5.83, "asymmetry": 0.79, "isotope": "105Pd", "quadrupole_coupling_size_MHz": 93.0, "highest_NQR_line_MHz": 25.5}, "Pd3": {"Vzz_1e21_V_per_m2": -6.63, "asymmetry": 0.24, "isotope": "105Pd", "quadrupole_coupling_size_MHz": 106, "highest_NQR_line_MHz": 31.4}, "Bi1": {"Vzz_1e21_V_per_m2": -21.8, "asymmetry": 0.67, "Vzz_axis": "at 46° to its shortest bond (to Pd)", "isotope": "209Bi", "quadrupole_coupling_size_MHz": 222, "highest_NQR_line_MHz": 35.7}, "Bi2": {"Vzz_1e21_V_per_m2": 13.8, "asymmetry": 0.04, "Vzz_axis": "along c", "isotope": "209Bi", "quadrupole_coupling_size_MHz": 141, "highest_NQR_line_MHz": 23.5}, "Te": {"Vzz_1e21_V_per_m2": -5.1, "asymmetry": 0.58}}}, "ground_state": {"method": "r²SCAN", "program": "our DFT code", "energy_above_hull_meV_per_atom": 35, "magnetic_order": "none"}, "notes_on_the_results": {"notes": ["By Löwdin's projections, Bi1's p orbital along the axis of Vzz holds 1.04 electrons, and the two across it 0.96 each on average; Bi2's p orbital along the axis of Vzz holds 0.94 electrons, and the two across it 1.02 each on average. These counts move charge from anions to cations, so they compare only between sites with like neighbours, and to about 0.03 electron. In our tests an imbalance of under 0.2 electron followed the gradient poorly.", "The gradient at Pd1, Pd2 and Pd3 is what is left of large parts that cancel. In our repeats of gradients over 0.3 × 10²¹ V/m² that passed our other checks, our DFT code's and VASP's sizes differed by over a quarter at 3 of 36 sites of Pd and 12 of 55 of Pt.", "At Pd1, Pd2, Pd3 and Te, a coarser mesh of k-points may change the gradient by up to a quarter, or by 0.04 × 10²¹ V/m² where it is small.", "The remaining notes are on the crystal's structure and ground state.", "Learned potentials relaxed some other structures of this formula and put them higher, and DFT didn't calculate them, so one may still be lower.", "Spin–orbit coupling takes the ground state's density of states at the Fermi level from 0.27 to 0.35 per eV per atom."]}, "run_times": {"this_property": ["Our DFT code, r²SCAN single point with electric field gradients, 2 runs (14 atoms, 800 eV cutoff): 33 s (294 k-points) and 3.4 min (576 k-points) on 16 vCPUs.", "Our DFT code, r²SCAN single point (14 atoms, 294 k-points): 24 s on 16 vCPUs (Intel Xeon).", "Together these used 69 vCPU-minutes."]}}